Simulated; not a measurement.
{"property": "migration barrier, by several methods", "host": "La2O3", "host_structure": "hexagonal", "defect": "interstitial B", "charge": 3, "unpaired_electrons": 0, "definition": "The highest point of the lowest path that was found on which the guest can travel without end in at least one direction, counted from the defect's lowest form (a form is a relaxed local minimum), at a fixed charge and spin. As for diffusion in equilibrium, the path needn't pass through that form, though a guest that starts there has to get out of it first. The guest may take a host atom's site while that atom stays beside it (within 3.3 Å for the lowest form, unless the path has a lower one, and about 4.7 Å on the way, or 0.3 Å more in the larger cell). It leaves out the energy to form the defect, and any trapping at others. That path is r²SCAN's, for travel within the (0 0 1) plane. A rough first look in r²SCAN tried the charges +3, +1 and −1. This one was taken as the lowest of those over part of the gap. It needn't be the stable one at a given Fermi level.", "in_every_method": "The structures are r²SCAN's, in fixed supercells on the host's r²SCAN lattice, and the other methods' values are at those. A method shares the doubts of those that it builds on. There is no zero-point, thermal or spin–orbit term, and the two functionals have no added dispersion term. The values are for supercells with no spin polarisation, and a state with opposite moments on two parts of the defect can be lower. A charged cell has a uniform background, and no correction, which would nearly cancel in a barrier.", "check_against_measurements": "The only measured barriers of interstitials in oxides were of H, Li and He in TiO₂, SnO₂ and In₂O₃. The methods agreed far better with each other than with those. The search can miss a lower form or path, which no later method would mend, and a measured barrier can include trapping or be along a harder direction.", "methods": [{"method": "r²SCAN", "program": "dft", "how": "Plane-wave PAW DFT, on the host's r²SCAN lattice, with the supercell fixed and all atoms free. Forms were relaxed from many starts and joined by climbing-image elastic bands, in r²SCAN at 420 eV, in 90 sites with one mean-value k-point. The search then went on from its low forms and hops in 240 sites with the Γ point. In all it took 95 relaxations and 68 bands in r²SCAN. r²SCAN's barrier is from single points on the deciding structures, at 520 eV with one mean-value k-point. Those runs were made earlier, and aren't among the times below.", "known_error": "It missed 5 measured barriers in oxides by 0.42 eV on average (at worst 1.16 too low).", "doubts": ["Some of these results are doubtful; see the notes after them."], "barrier_eV": 1.19, "notes_on_the_results": {"doubts": ["The lowest form's or the saddle's largest moves, in the smaller cell and then in HSE06, add up to over 0.8 Å, so HSE06's value is less sure. That was in the earlier runs, in which HSE06 also relaxed the structures."]}}, {"method": "HSE06", "program": "dft", "how": "r²SCAN's value, plus the change from r²SCAN to HSE06 in self-consistent single points, in 90 sites at 520 eV with one mean-value k-point.", "known_error": "It missed 5 measured barriers in oxides by 0.44 eV on average (at worst 1.17 too low).", "barrier_eV": 1.17}, {"method": "RPA+ on r²SCAN's orbitals", "program": "dft", "how": "r²SCAN's value, plus the change from r²SCAN to exact exchange with random-phase correlation and a local short-range correction, evaluated once on r²SCAN's orbitals. That is for the whole cell of 90 sites at 500 eV, without the cores' correlation, at the one k-point (½, ½, 0).", "known_error": "It missed 5 measured barriers in oxides by 0.47 eV on average (at worst 1.16 too low). Another k-point moved its change by up to 0.24 eV in a test with a small gap, and by 0.03 or less in four others.", "barrier_eV": 1.24, "each_run_with_its_scf": ["33.6 minutes on 32 vCPUs, with 27 GiB", "33.7 minutes on 32 vCPUs, with 27 GiB"]}, {"method": "RPA+ on HSE06's orbitals", "program": "dft", "how": "HSE06's value, plus the change from HSE06 to exact exchange with random-phase correlation and a local short-range correction, evaluated once on HSE06's orbitals. That is for the whole cell of 90 sites at 500 eV, without the cores' correlation, at the one k-point (½, ½, 0).", "known_error": "It missed 5 measured barriers in oxides by 0.47 eV on average (at worst 1.16 too low). Other k-points moved its change by up to 0.05 eV in five hops in Si and Ge.", "barrier_eV": 1.23, "each_run_with_its_scf": ["42.2 minutes on 32 vCPUs, with 42 GiB", "39.9 minutes on 32 vCPUs, with 42 GiB"]}, {"method": "CCSD(T) embedded in RPA+", "program": "dft", "how": "The value in RPA+ on HSE06's orbitals, plus the change when coupled cluster with singles, doubles and perturbative triples replaces it for 64 electrons on and around 1 B, 4 O and 4 La, in the same cell and at the same k-point. It keeps about 8 to 11 virtual natural orbitals for each occupied one, with an MP2 correction for more. The rest of the crystal stays in RPA+.", "known_error": "It missed 5 measured barriers in oxides by 0.46 eV on average (at worst 1.13 too low). A larger region or more virtual orbitals moved it by up to 0.03 eV in five simple closed-shell hops.", "barrier_eV": 1.18, "each_run_with_its_scf_and_rpa": ["89.0 minutes on 32 vCPUs, with 42 GiB", "86.3 minutes on 32 vCPUs, with 42 GiB"]}], "warnings_in_those_runs": {"correlation_precision": "With these settings, the correlated method runs partly below double precision."}, "structures": {"about": "r²SCAN's places in the smaller cell, in Å, of the atoms near the change, at the minimum and then at the saddle, where like atoms are paired by nearness. The saddle needn't lie beside the minimum, so the arrows needn't show a single hop, and an atom's periodic image may be nearer to the guest than the place that is shown. A star marks CCSD(T)'s region.", "unit_cell_ang": [[3.936, 0.0, 0.0], [-1.968, 3.408, 0.0], [0.0, 0.0, 6.124]], "supercell_ang": [[-5.904, 10.225, 0.0], [-5.904, -10.225, 0.0], [0.0, 6.817, 12.248]], "atoms": ["B* 0.00 0.00 0.00 → 0.11 0.65 -0.09", "O* 1.25 3.05 0.81 → 1.03 2.21 0.63", "O* 0.81 -0.93 -0.63 → 1.01 -0.25 -0.70", "O* -0.49 -0.28 1.25 → -0.57 0.01 0.99", "O* -0.40 1.16 -0.63 → -0.70 1.45 -0.96", "La* -0.67 2.11 1.77 → -0.85 2.14 2.00", "La* 1.33 5.34 1.42 → 1.33 5.37 1.50", "La* 3.28 1.89 1.46 → 3.28 1.86 1.43", "La* 1.32 2.98 -1.63 → 1.31 2.89 -1.70", "La -0.82 -0.48 -2.46 → -0.82 -0.53 -2.33", "La 3.25 -0.36 -1.63 → 3.34 -0.34 -1.67", "La 1.49 -1.65 1.77 → 1.39 -1.43 1.58", "O 3.27 -0.46 0.81 → 3.36 -0.43 0.78", "O 3.26 1.87 -0.96 → 3.33 1.92 -1.02", "O 1.32 0.76 -3.23 → 1.35 0.84 -3.37", "O 1.32 5.28 -1.06 → 1.32 5.14 -0.89", "O 1.51 0.87 3.07 → 1.47 0.68 3.16", "O -2.46 -1.43 -1.02 → -2.49 -1.50 -1.04", "O -0.71 4.27 2.90 → -0.62 4.36 2.89", "O 1.36 -3.70 0.70 → 1.32 -3.57 0.58", "La 1.29 -3.83 -1.69 → 1.32 -3.92 -1.79", "O 3.32 4.15 2.95 → 3.10 4.05 2.85"]}, "run_times": ["r²SCAN single point, in the DFT code, 2 runs (91 atoms): 15 to 16 s each on 16 vCPUs (AMD EPYC).", "HSE06 single point, in the DFT code, 2 runs (91 atoms): 85 s each on 16 vCPUs (AMD EPYC).", "RPA+ single point on r²SCAN's orbitals, in the DFT code, 2 runs (91 atoms): 2,019 to 2,024 s each on 32 vCPUs (AMD EPYC).", "RPA+ single point on HSE06's orbitals, in the DFT code, 2 runs (91 atoms): 2,394 to 2,533 s each on 32 vCPUs (AMD EPYC).", "CCSD(T) within RPA+ single point on HSE06's orbitals, in the DFT code, 2 runs (91 atoms): 5,181 to 5,344 s each on 32 vCPUs (AMD EPYC)."]}